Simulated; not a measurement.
{"material": "amorphous Nb₅₀Zr₅₀ oxide", "nominal_atomic_percent": {"Nb": 15.38, "O": 69.23, "Zr": 15.38}, "how_its_cells_were_made": "The learned potential PET-MAD-S 1.6 cooled 6 melts of about 104 atoms (starting temperature 3700 to 4300 K) at 81 to 94 K/ps, with its pressure corrected to DFT's, to 45% of their starting temperature, and then to 300 K in a few ps. VASP, in r²SCAN+rVV10 without spin, then relaxed each glass's atoms and volume at 0 K. Springs kept the hot anions from pairing. So fast a quench leaves more disorder than a real glass has, and the composition may really crystallise or unmix.", "cell": "Number 2 of 6. One cell's values scatter about the glass's.", "atoms_in_the_cell": {"Nb": 16, "O": 72, "Zr": 16}, "structure": {"method": "A learned potential's quench, last relaxed in r²SCAN+rVV10 by our DFT code.", "cubic_cell_side_angstrom": 11.148, "positions_angstrom": {"Nb": [[10.54, 8.5, 4.14], [2.35, 10.0, 10.55], [9.85, 5.25, 4.06], [0.1, 6.43, 8.47], [2.42, 10.3, 4.36], [10.61, 0.33, 6.31], [6.54, 5.04, 7.52], [10.08, 9.51, 9.6], [3.84, 3.44, 9.17], [10.11, 3.87, 1.07], [6.46, 8.94, 2.99], [8.37, 1.8, 4.52], [5.34, 9.49, 6.09], [5.93, 10.26, 10.79], [2.33, 5.37, 11.14], [8.96, 1.43, 10.88]], "O": [[2.18, 9.03, 0.87], [6.28, 4.56, 2.0], [0.98, 6.96, 6.95], [10.05, 10.05, 5.08], [9.87, 10.62, 7.87], [2.3, 4.97, 5.58], [10.84, 2.15, 7.15], [10.3, 1.45, 4.53], [4.52, 3.6, 3.97], [3.56, 0.63, 4.57], [10.0, 7.9, 8.33], [1.56, 2.76, 4.61], [5.72, 8.47, 10.43], [8.46, 0.97, 6.24], [0.76, 9.72, 9.48], [3.45, 9.17, 5.81], [0.33, 4.92, 0.3], [2.51, 3.43, 10.79], [6.55, 2.56, 5.0], [3.41, 9.3, 3.12], [9.73, 7.17, 5.28], [11.09, 6.52, 3.35], [7.99, 3.9, 7.52], [7.96, 5.89, 4.13], [3.3, 5.02, 1.61], [8.24, 3.25, 0.56], [1.21, 8.58, 4.65], [9.5, 5.51, 9.19], [6.11, 6.22, 9.11], [7.8, 6.63, 7.39], [7.55, 9.33, 6.36], [9.37, 5.49, 1.77], [10.5, 8.73, 2.29], [7.47, 0.9, 3.27], [4.19, 10.79, 0.2], [8.08, 9.32, 9.26], [1.2, 11.07, 3.17], [2.66, 2.83, 7.89], [1.55, 6.74, 1.32], [10.26, 2.94, 10.34], [3.35, 9.15, 9.24], [1.8, 0.64, 10.99], [8.52, 3.57, 3.74], [5.48, 4.33, 10.72], [3.32, 5.28, 9.36], [11.01, 3.91, 2.85], [7.64, 6.6, 0.08], [9.89, 8.01, 10.81], [2.27, 2.57, 2.22], [5.72, 10.37, 3.99], [5.01, 1.79, 1.97], [7.17, 0.98, 0.19], [6.17, 11.08, 9.16], [5.82, 0.09, 6.52], [8.61, 1.58, 9.04], [0.35, 4.51, 8.04], [10.54, 4.46, 5.52], [1.19, 11.06, 6.01], [5.48, 8.64, 7.69], [5.43, 7.44, 2.15], [5.27, 3.72, 7.98], [10.26, 1.91, 1.49], [6.78, 9.8, 1.38], [8.13, 8.55, 3.62], [6.1, 5.43, 5.77], [3.85, 6.86, 0.01], [3.83, 6.74, 7.18], [3.06, 6.48, 3.76], [9.78, 10.89, 10.91], [4.62, 2.08, 10.36], [1.27, 6.72, 9.85], [5.84, 7.99, 4.81]], "Zr": [[7.58, 10.86, 7.7], [1.28, 3.48, 6.46], [5.86, 6.1, 0.52], [3.21, 1.69, 0.67], [10.72, 7.0, 1.26], [9.74, 3.44, 8.46], [4.32, 7.42, 8.98], [6.22, 2.87, 0.66], [3.28, 7.57, 2.05], [5.33, 1.28, 3.93], [6.52, 4.41, 4.0], [0.54, 1.83, 3.04], [2.58, 7.07, 5.73], [2.77, 4.29, 3.59], [7.69, 7.45, 5.57], [8.16, 7.19, 9.4]]}}, "density": {"method": "The volume that VASP's r²SCAN+rVV10 gave after the learned potential's quench.", "known_error": "It was 4% from the measured density (root mean square) in 45 oxide glasses and dense films.", "g_per_cm3": 4.91}, "thermal_conductivity": {"method": "Calculated by the harmonic theory of Allen and Feldman, in r²SCAN+rVV10 without spin, by our plane-wave PAW DFT code. That relaxed the cell's atoms again at its volume, to 0.003 eV/Å, and found its force constants by perturbation theory, at 500 eV and Γ. They were interpolated to 4×4×4 wavevectors, with the long-ranged forces of the Born charges. A mode's diffusivity sums its couplings to the others by the heat flux, and we gave that sum's delta function a Gaussian's standard deviation of 1.1 meV, which is four spacings of the lower half of the modes. The modes have Bose–Einstein statistics, and the structure is frozen at every temperature. Anharmonicity, the long free paths of sound waves, any electrons' heat and a film's interfaces are left out.", "known_error": "It usually reads low, and it failed its check on films. For about 55 bulk oxide glasses at room temperature, it gave a median 0.8 of the measured value, and 0.65 to 1.1 for eight in ten. About a quarter of those were measured as diffusivities, which we multiplied by our own heat capacities. For 19 oxide and nitride films the median was 0.8 too, but that range was 0.5 to 1.6, and it predicted the changes between one laboratory's films no better than assuming none. In–Zn and In–Ga–Zn oxides read 0.45 to 0.75, and no oxide of Hf or Zr could be checked. Other temperatures are nearly unchecked, and the cold values can be much lower still, as Si₃N₄'s was at 100 K.", "at_300_k_w_per_m_k": 0.853, "along_x_y_and_z_at_300_k_w_per_m_k": [0.833, 0.852, 0.873], "by_temperature_w_per_m_k": {"100 K": 0.421, "150 K": 0.585, "200 K": 0.704, "250 K": 0.79, "300 K": 0.853, "400 K": 0.933, "500 K": 0.979, "600 K": 1.01}}, "dielectric_response": {"method": "Perturbation theory in r²SCAN+rVV10 by our DFT code, on a shifted 2×2×2 mesh, with the ions' part from the harmonic modes at Γ. One soft mode can dominate that part in a cell.", "known_error": "These weren't themselves checked against measurements. In 356 oxide cells both constants were a median 2% above those of a method in VASP, whose static constant erred by about 25% against measured oxides. That one was 1.6 to 1.8 times too high for five of nine films with much La or Zr, and only 0.4 to 0.6 of the four highest measured constants, those of Nb₂O₅, SrTa₂O₆, LaLuO₃ and a bismuth borate.", "electronic_dielectric_constant": 4.61, "static_dielectric_constant": 21.9, "mean_born_charges_e": {"Nb": 5.9, "O": -2.51, "Zr": 5.4}}, "run_times": ["r²SCAN+rVV10 relaxation, perturbation theory with a field and Allen–Feldman sums in our DFT code (104 atoms): 770 s on 16 vCPUs (AMD EPYC)."]}